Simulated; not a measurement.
{"series": "F in place of the X (X is the site's own atom), at the dangling bond that H196 leaves in a stack of amorphous HfO₂ on monolayer MoS₂, and in stacks of the same bonding, by the sheet's metal", "what_changes": "the sheet's metal", "about": "These values are gathered from the members' own records, and the series may have further members that aren't given here. A pair of members is compared in the methods that have both. The methods disagree on it if two put it in opposite orders, each by more than any stated margin, and it's otherwise too close to tell if one is within that margin. Signs are counted likewise. A percentage is null where the mean size is within the margin. Agreement between methods doesn't show that they're right.", "quantities": [{"quantity": "the energy that passivation takes up, in eV, with atoms exchanged with their elements and the Fermi level at mid-gap in the material that each member names", "methods_and_checks": [{"for": ["Mo: a dangling bond on O, backed by three Hf, with monolayer MoS₂"], "about": "Plane-wave PAW DFT, with waves that fade out about a cutoff of 510 eV and end at 561, the one k-point (¼, ¼, ¼) and 0.01 eV of Gaussian smearing. The meta-GGA r²SCAN and the screened hybrid HSE06 each relaxed all the atoms, at a fixed lattice. In this stack r²SCAN has rVV10 and HSE06 has D3(BJ), and the others have no dispersion. In the model that corrects for periodic images, the sheet has its bulk crystal's permittivities over one layer's spacing, and a further 0.6 Å of vacuum, with smoothed edges, parts it from the insulator on each side. That width was fitted to the far atoms' potentials in 58 charged states of such stacks with glasses, and in five with h-BN. The learned potential PET-MAD proposed the forms. Each defect is in its lowest held charge, and a group such as OH is whole unless a note says otherwise. A layer's band edges are calculated apart, in the same functional on a k-mesh, and lined up by the potential at its inner atoms. They are the bulk material's, and lack a thin layer's confinement, though a monolayer's are those of the lone sheet. A crystal's have r²SCAN's shift from spin–orbit coupling, which nothing else has, and a glass's lie in the tails of its bands. Against 10 measured activation energies of H₂'s reaction with dangling bonds and of the H's loss, with zero-point terms, HSE06 was 0.35 eV off on average (16% of their size). That missed our marks, but beat predicting no change between like cases. The others' mean misses were: HISS 0.36 eV (17%), r²SCAN 0.39 eV (18%). At the Si and Ge of a channel, its barriers counted from H₂ in the gas were on average 0.33 eV too low (21%), and its energies to free an H atom 0.48 eV too high (18%). Some of the measured barriers count from H₂ dissolved in the oxide, which could move that first error by 0.1 eV (6%) either way. Those are all in Si, SiGe, SiC or SiO₂, and no other material's, passivant's or step's energy was checked. r²SCAN's anharmonic X–H stretches were on average 2.6% from 12 measured ones, some of them on free surfaces. That failed our check, as it did no better between like cases than predicting no change. Against 10 measured levels of dangling bonds at Si and SiC under SiO₂, HSE06 was 0.58 eV off on average (28% of the gap). That failed our check, as it did no better between like cases than predicting no change. On Si its +1/0 levels were on average 0.31 eV too low (28%), and its 0/−1 levels 0.13 eV too high (12%). On SiC those of a C adatom over a second-layer C, which may not be the measured centre, were 2.01 eV too high (62%). Against 46 measured levels of main-group defects in bulk crystals, placed in the middle of such stacks' channels, HSE06 gave a value for 43, and was 0.13 eV off on average (7% of the gap). That missed our marks, but beat predicting no change between like cases. Against 24 measured levels of transition metals placed likewise, HSE06 was 0.18 eV off on average (13% of the gap). That passed our check. Against 9 measured levels in insulators, which are less surely assigned, HSE06 gave a value for 7, and was 0.54 eV off on average (8% of the insulator's calculated gap), mostly too low. That missed our marks, but beat predicting no change between like cases. Against 36 measured valence offsets at insulators, HSE06 was 0.73 eV off on average (36% of their size), mostly too low. That missed our marks, but beat predicting no change between like cases. HSE06's isotropic hyperfine couplings were a median of 22% from 9 measured ones. That missed our marks, but beat predicting no change between like cases."}, {"for": ["W: a dangling bond on O, backed by three Hf, with monolayer WS₂"], "about": "Plane-wave PAW DFT, with waves that fade out about a cutoff of 510 eV and end at 561, the one k-point (¼, ¼, ¼) and 0.01 eV of Gaussian smearing. The meta-GGA r²SCAN and the screened hybrid HSE06 each relaxed all the atoms, at a fixed lattice. In this stack r²SCAN has rVV10 and HSE06 has D3(BJ), and the others have no dispersion. In the model that corrects for periodic images, the sheet has its bulk crystal's permittivities over one layer's spacing, and a further 0.6 Å of vacuum, with smoothed edges, parts it from the insulator on each side. That width was fitted to the far atoms' potentials in 58 charged states of such stacks with glasses, and in five with h-BN. The learned potential PET-MAD proposed the forms. Each defect is in its lowest held charge, and a group such as OH is whole unless a note says otherwise. A layer's band edges are calculated apart, in the same functional on a k-mesh, and lined up by the potential at its inner atoms. They are the bulk material's, and lack a thin layer's confinement, though a monolayer's are those of the lone sheet. A crystal's have r²SCAN's shift from spin–orbit coupling, which nothing else has, and a glass's lie in the tails of its bands. Against 10 measured activation energies of H₂'s reaction with dangling bonds and of the H's loss, with zero-point terms, HSE06 was 0.35 eV off on average (16% of their size). That missed our marks, but beat predicting no change between like cases. The others' mean misses were: HISS 0.36 eV (17%), r²SCAN 0.39 eV (18%). At the Si and Ge of a channel, its barriers counted from H₂ in the gas were on average 0.33 eV too low (21%), and its energies to free an H atom 0.48 eV too high (18%). Some of the measured barriers count from H₂ dissolved in the oxide, which could move that first error by 0.1 eV (6%) either way. Those are all in Si, SiGe, SiC or SiO₂, and no other material's, passivant's or step's energy was checked. r²SCAN's anharmonic X–H stretches were on average 2.6% from 12 measured ones, some of them on free surfaces. That failed our check, as it did no better between like cases than predicting no change. Against 10 measured levels of dangling bonds at Si and SiC under SiO₂, HSE06 was 0.58 eV off on average (28% of the gap). That failed our check, as it did no better between like cases than predicting no change. On Si its +1/0 levels were on average 0.31 eV too low (28%), and its 0/−1 levels 0.13 eV too high (12%). On SiC those of a C adatom over a second-layer C, which may not be the measured centre, were 2.01 eV too high (62%). Against 46 measured levels of main-group defects in bulk crystals, placed in the middle of such stacks' channels, HSE06 gave a value for 43, and was 0.13 eV off on average (7% of the gap). That missed our marks, but beat predicting no change between like cases. Against 24 measured levels of transition metals placed likewise, HSE06 was 0.18 eV off on average (13% of the gap). That passed our check. Against 9 measured levels in insulators, which are less surely assigned, HSE06 gave a value for 7, and was 0.54 eV off on average (8% of the insulator's calculated gap), mostly too low. That missed our marks, but beat predicting no change between like cases. Against 36 measured valence offsets at insulators, HSE06 was 0.73 eV off on average (36% of their size), mostly too low. That missed our marks, but beat predicting no change between like cases. HSE06's isotropic hyperfine couplings were a median of 22% from 9 measured ones. That missed our marks, but beat predicting no change between like cases."}], "members": [{"member": "Mo: a dangling bond on O, backed by three Hf, with monolayer MoS₂", "note": "At mid-gap HSE06 has the charge −1 when bare, and 0 with the passivant. Bare: In HSE06's charge +1 every held start rebonded, so that the defect left the site at which it was made, or spread into the glass. A level to a charge that stayed includes that rearrangement, which needn't be undone when the carrier returns.", "HSE06": -2.9, "HISS": -3.16, "r²SCAN": -2.69}, {"member": "W: a dangling bond on O, backed by three Hf, with monolayer WS₂", "note": "At mid-gap HSE06 has the charge −1 when bare, and 0 with the passivant. Bare: In HSE06's charge +1 every held start rebonded, so that the defect left the site at which it was made, or spread into the glass. A level to a charge that stayed includes that rearrangement, which needn't be undone when the carrier returns.", "HSE06": -2.49, "HISS": -2.71, "r²SCAN": -2.34}], "agreement": {"margin": 0.05, "all methods": {"on_each_member's_sign": {"agree": 2, "disagree": 0}, "on_each_pair's_order": {"agree": 1, "disagree": 0}}, "HISS against HSE06": {"on_each_member's_sign": {"agree": 2, "disagree": 0}, "on_each_pair's_order": {"agree": 1, "disagree": 0}, "mean_difference": -0.24, "mean_absolute_difference_as_percent_of_the_mean_size": 8.9, "mean_absolute_difference_in_changes_between_members_as_percent_of_their_mean_size": 9.8}, "r²SCAN against HSE06": {"on_each_member's_sign": {"agree": 2, "disagree": 0}, "on_each_pair's_order": {"agree": 1, "disagree": 0}, "mean_difference": 0.18, "mean_absolute_difference_as_percent_of_the_mean_size": 6.7, "mean_absolute_difference_in_changes_between_members_as_percent_of_their_mean_size": 14.6}}}]}